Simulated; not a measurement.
{"formula": "BaSr6Bi3Fe3O16", "space_group": "I4mm", "property": "magnetic moments under pressure", "method": {"name": "r²SCAN+U (U = 2.5 eV on Fe), from cells of slightly less and more volume with the shape and atoms relaxed, at 0 K", "program": "dft", "known_error": "In our tests of r²SCAN on three strongly magnetic metals, the net moment's fall with pressure was within 12% of the measured one in two of them, but three times too small in YFe₂, and in 29 crystals whose d ln m/d ln V was 1 or more, another meta-GGA found no magnetic order in half, and typically differed by a factor of two in the rest."}, "notes": ["The values leave out spin–orbit coupling.", "The remaining notes are on the crystal's structure and ground state.", "r²SCAN+U can choose the wrong magnetic order, or give one to a crystal that really has none."], "caution": "Some of these results are doubtful; see the notes after them.", "structure": {"cell": {"a": 3.755, "c": 63.175}, "sites": [["Ba", "2a", 0, 0, -0.0008], ["Sr", "2a", 0, 0, 0.092], ["Sr", "2a", 0, 0, 0.1508], ["Sr", "2a", 0, 0, 0.3948], ["Sr", "2a", 0, 0, 0.4545], ["Sr", "2a", 0, 0, 0.6946], ["Sr", "2a", 0, 0, 0.7535], ["Bi", "2a", 0, 0, 0.2985], ["Bi", "2a", 0, 0, 0.5469], ["Bi", "2a", 0, 0, 0.8499], ["Fe", "2a", 0, 0, 0.2209], ["Fe", "2a", 0, 0, 0.6245], ["Fe", "2a", 0, 0, 0.9273], ["O", "2a", 0, 0, 0.0466], ["O", "2a", 0, 0, 0.1903], ["O", "2a", 0, 0, 0.2667], ["O", "2a", 0, 0, 0.3506], ["O", "2a", 0, 0, 0.4946], ["O", "2a", 0, 0, 0.5787], ["O", "2a", 0, 0, 0.6552], ["O", "2a", 0, 0, 0.7977], ["O", "2a", 0, 0, 0.8816], ["O", "2a", 0, 0, 0.9578], ["O", "4b", 0, 0.5, 0.1186], ["O", "4b", 0, 0.5, 0.2268], ["O", "4b", 0, 0.5, 0.4215]], "relaxed_in": "r²SCAN+U (U = 2.5 eV on Fe)", "starting_structure": "a calculated one from the Materials Project"}, "values": {"log_moment_slope_with_log_volume": 0.16, "hydrostatic_bulk_modulus_GPa": null}, "ground_state": {"method": "r²SCAN+U", "program": "dft", "energy_above_hull_meV_per_atom": 96, "magnetic_order": "antiferromagnetic"}, "notes_on_the_results": {"notes": ["With 2% less and more volume (steps of 0.02 in ln V), and the shape and atoms relaxed, in the same magnetic order, the pressure changes by +1.65 and −1.27 GPa, which is a bulk modulus of 72.9 GPa. Each 1% of volume changes a by 0.18% and c by 0.63%. Since layers, chains and molecules are too easily squeezed without dispersion forces, that modulus can't be trusted, and nor can a slope per GPa, so neither counts as a result.", "The integral of the spin density's size, which is 0.46 μB per atom, changes by −0.34% when squeezed and by +0.32% when stretched, so d ln m/d ln V is 0.16.", "Its elastic constants didn't settle whether the structure is mechanically stable, and these results are for it with its symmetry kept.", "The remaining notes are on the crystal's structure and ground state.", "Against the structure on which the magnetic orders were first compared, the lowest one's relaxation strains the crystal by up to 1.2% and shifts atoms by up to 0.10 Å.", "The crystal comes out as a metal with its U, which suits insulators: a U favours moments, and an order of charges or orbitals that would open a gap can be missed."]}, "run_times": {"this_property": ["r²SCAN+U relaxation in a fixed cell, 8 runs (58 atoms, 110 k-points, spin-polarised): from 9.1 min to 42 min (both of those: 5 steps) on 16 vCPUs (Intel Xeon), summing to 2.1 h."]}}